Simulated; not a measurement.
{"formula": "Y3IrO7", "space_group": "Cmcm", "property": "band gap", "method": {"name": "HSE06, without phonons or spin–orbit coupling", "program": "dft", "known_error": "In our one test on a magnet of a 4d or 5d metal HSE06's gap was about 2 eV wider than the measured one, and in 44 magnetic insulators of 3d metals it missed by 0.7 eV on average."}, "notes": ["Whether the gap is direct is judged in the zone of the magnetic cell, which is twice as large as the crystal's primitive cell and folds its bands.", "Spin–orbit coupling, which is left out, may change this gap.", "The remaining notes are on the crystal's structure and ground state.", "The magnetic orders were compared without spin–orbit coupling, which is strong on Ir, and can change which is lowest.", "r²SCAN can choose the wrong magnetic order, or give one to a crystal that really has none."], "caution": "Some of these results are doubtful; see the notes after them.", "structure": {"cell": {"a": 7.414, "b": 10.44, "c": 7.356}, "sites": [["Y", "4a", 0, 0, 0], ["Y", "8g", 0.2339, 0.2663, 0.25], ["Ir", "4b", 0, 0.5, 0], ["O", "4c", 0, 0.1365, 0.25], ["O", "4c", 0, 0.4286, 0.25], ["O", "4c", 0, 0.8685, 0.25], ["O", "16h", 0.1974, 0.3771, 0.5275]], "relaxed_in": "r²SCAN", "starting_structure": "a calculated one from the Alexandria database"}, "values": {"band_gap_eV": 1.67, "gap_type": "indirect", "least_direct_gap_eV": 1.73, "band_gap_with_spin_orbit_eV": null}, "ground_state": {"method": "r²SCAN", "program": "dft", "energy_above_hull_meV_per_atom": 0, "band_gap_eV": 0.48, "band_gap_with_spin_orbit_eV": 0.43, "magnetic_order": "antiferromagnetic"}, "notes_on_the_results": {"notes": ["HSE06 can hold up moments and open a false gap in a compound of a 4d or 5d metal that is really a metal, as many ruthenates and molybdates are.", "HSE06 with spin–orbit coupling isn't set up here for magnets. The change that the coupling makes in r²SCAN would leave a gap of 1.62 eV, but what it does to this partly filled shell there needn't hold in HSE06.", "The remaining notes are on the crystal's structure and ground state.", "The crystal's relaxation began in space group C222_1 with 22 atoms in the primitive cell, and ended within 0.03 Å of the higher symmetry of space group Cmcm.", "Learned potentials relaxed some other structures of this formula and put them higher, and DFT didn't calculate them, so one may still be lower.", "In its magnetic order, a distortion strains the crystal by up to 0.6% and shifts atoms by up to 0.04 Å, which is averaged out in the structure that is given.", "By the formula's charges, its Ir has four 5d electrons, and in an octahedron spin–orbit coupling usually leaves such an ion with no moment (J = 0). So the real crystal may well have no moments on Ir, and no order of them. In our tests K₂OsBr₆ and Ba₂YIrO₆ kept their moments even with the coupling, though both are really non-magnetic (Warzanowski et al., doi:10.1103/PhysRevB.108.125120, 2023; and Hammerath et al., arXiv:1707.06027, 2017)."]}, "run_times": {"this_property": ["HSE06 single point with band energies (44 atoms, 18 k-points, bands at 5 k-points, spin-polarised): 2.0 min on 32 vCPUs (AMD EPYC)."]}}